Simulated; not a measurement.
{"formula": "HfTi5Al3", "space_group": "P6_3/mcm", "property": "altermagnetism and spin splitting", "method": {"name": "r²SCAN", "program": "dft", "known_error": "Its classing of a given order agreed with a second analysis for all 137 antiferromagnets in our tests, so it is as sure as the calculated order and structure."}, "notes": ["The values leave out spin–orbit coupling."], "caution": "The crystal's structure or ground state is in some doubt; see the notes after the results.", "structure": {"cell": {"a": 7.942, "c": 5.635}, "sites": [["Hf", "2b", 0, 0, 0], ["Ti", "4d", "1/3", "2/3", 0], ["Ti", "6g", 0.3385, 0, 0.25], ["Al", "6g", 0.6666, 0, 0.25]], "relaxed_in": "r²SCAN", "starting_structure": "a calculated one from the Alexandria database"}, "values": {"is_altermagnet": false, "largest_spin_moment_within_a_sphere_μB": 0.57, "best_other_order_less_best_altermagnet_meV_per_magnetic_atom": -1.9}, "ground_state": {"method": "r²SCAN", "program": "dft", "energy_above_hull_meV_per_atom": 35, "magnetic_order": "antiferromagnetic"}, "notes_on_the_results": {"notes": ["In the calculated order, spins are opposed in all of the Ti1–Ti1 pairs at 2.82 Å. An element's sites are numbered as they come in the structure. The real crystal's pattern can be another.", "It isn't an altermagnet, since an inversion takes one spin's atoms to the other's, which makes the two spins' bands the same at every k-point. Of the orders that were searched, the best altermagnet lies within 4 meV per magnetic atom of it, which is too close to rank. That compares the best order of each sort on the structure and k-points of the search's rougher runs, and so leaves out what each gains by relaxing.", "The remaining notes are on the crystal's structure and ground state.", "DFT often gives a metal weak moments that the real one lacks, so this one's may not be real."]}}